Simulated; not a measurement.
{"formula": "ZnGeP2", "space_group": "I-42d", "property": "an insulator's quasiparticle gap, with spin–orbit coupling", "method": {"name": "G₀W₀ with spin–orbit coupling, starting from the crystal as relaxed in r²SCAN", "program": "dft", "run_in": "G₀W₀ with spin–orbit coupling", "as_run": ["G₀W₀ from r²SCAN, by the DFT code, on the structure that r²SCAN relaxed in the DFT code, with the screening's full dependence on frequency and without phonons. Each band edge is then moved as spin–orbit coupling moves it in r²SCAN."], "by_quantity": ["band gap, least direct gap: G₀W₀ from r²SCAN, plus r²SCAN's shift by spin–orbit coupling"], "in_general": "One step of many-body perturbation theory corrects the band edges, usually r²SCAN's. With elements beyond Ni, each then moves as spin–orbit coupling moves it in r²SCAN. Excitons and phonons are left out. On 23 heavy-atom crystals it missed measured gaps by 0.2 eV on average and 0.9 at worst, mostly too wide. Beyond those, CsF's was 0.8 too narrow. Copper's filled d levels make gaps about 1 eV too narrow, probably partly because our basis is incomplete. The DFT code calculates the quasiparticle levels, and r²SCAN's with and without the coupling. Our own scripts extrapolate the first in plane waves and k-points, interpolate them onto the crystal's denser bands, and add the coupling's effect.", "caveats": ["No parameter was fitted to measurement, but r²SCAN is G₀W₀'s usual start here because it came nearest to measured gaps in tests, which may have included this crystal."]}, "notes": ["G₀W₀ from r²SCAN, by the DFT code, on the structure that r²SCAN relaxed in the DFT code, with the screening's full dependence on frequency and without phonons. Each band edge is then moved as spin–orbit coupling moves it in r²SCAN."], "caution": "Some of these results are doubtful; see the notes after them.", "values": {"band_gap_by_G₀W₀_plus_r²SCAN's_shift_by_spin–orbit_coupling_in_eV": 1.98, "least_direct_gap_by_G₀W₀_plus_r²SCAN's_shift_by_spin–orbit_coupling_in_eV": 2.09, "excess_of_the_least_direct_gap_over_the_band_gap_by_G₀W₀_plus_r²SCAN's_shift_by_spin–orbit_coupling_in_eV": 0.11}, "structure": {"cell": {"a": 5.447, "c": 10.73}, "sites": [["Zn", "4a", 0, 0, 0], ["Ge", "4b", 0, 0, 0.5], ["P", "8d", 0.2542, 0.25, 0.125]], "relaxed_in": "r²SCAN", "starting_structure": "a measured one from the Crystallography Open Database"}, "notes_on_the_results": {"notes": ["Band gap in G₀W₀, with spin–orbit coupling: 1.98 eV, indirect, from Γ to a point near k = (0.14, 0, 1). The least direct gap is 2.09 eV, at Γ. Here k is in the reciprocal axes of the conventional cell. Without the coupling the band gap is 1.99 eV. The steps and the error that follow are of that gap.", "In r²SCAN, G₀W₀'s two edge states lie 1.43 eV apart. With bare exact exchange in place of r²SCAN's exchange and correlation they would lie 6.8 eV apart, so screening takes back 4.8 eV. The quasiparticles' weights Z are 0.77 at the top and 0.79 at the bottom.", "Convergence: 108 k-points, with the screening and the empty bands cut off at 100 eV, give an unconverged 1.90 eV. Extrapolating the mesh, from 32 and 108 points, changes that by +0.01 eV. Extrapolating the basis, by runs with harder PAW files and cutoffs of up to 260 eV on a coarser mesh, and by a remainder that is fitted to higher cutoffs in small cells, changes it by +0.08 eV. An edge lies between the mesh's points, where the correction is interpolated. The numerical error is about ±0.06 eV, mostly from the basis."], "on_the_method": {"caveats": ["An edge lies between the mesh's points, where the correction is interpolated. The numerical error is about ±0.06 eV, mostly from the basis."], "uncertainty_of_the_calculation": {"band gap": "0.06 eV"}}}, "run_times": {"this_calculation": ["G₀W₀@r²SCAN quasiparticle energies with their ground state, 5 runs (8 atoms): from 15 s (4 k-points, 397 bands, 100 eV screening cutoff) to 5.5 min (32 k-points, 397 bands, 100 eV screening cutoff) on 4 vCPUs (Intel Xeon), summing to 14 min.", "G₀W₀@r²SCAN quasiparticle energies with their ground state (8 atoms, 108 k-points, 397 bands, 100 eV screening cutoff): 6.6 min on 16 vCPUs (Intel Xeon).", "r²SCAN single point with band energies, 2 runs (8 atoms, 75 k-points): 5 s (bands at 22 k-points) and 5 s (bands at 2 k-points) on 4 vCPUs (Intel Xeon).", "r²SCAN+SOC single point with band energies (8 atoms, 75 k-points, with a search for the band edges over many further k-points): 5 s on one H100 GPU.", "Together these used 2.7 vCPU-hours and 5 s of an H100."]}}